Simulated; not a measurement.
{"formula": "ScF3", "space_group": "Pm-3m", "property": "electronic permittivity and Born charges", "method": {"name": "HSE06 perturbation theory, with the ions held, on the structure from r²SCAN", "program": "dft", "known_error": "In our tests of HSE06 on 19 crystals without moments, the electronic permittivity was typically 2% from the measured one, and at worst 35% too low."}, "notes": ["The indices and the reflectance, at normal incidence, hold well below the gap and above the vibrations, and the polarisability is by Clausius and Mossotti's relation.", "Tensors have x along a and y in the plane of a and b, and a Born tensor is that of the atom at its site's listed position, with a row for each direction of the field.", "The structure's stability wasn't tested in HSE06.", "The remaining notes are on the crystal's structure and ground state.", "The gap of a halide in r²SCAN is typically 25 to 35% too narrow, by our tests."], "structure": {"cell": {"a": 4.03}, "sites": [["Sc", "1a", 0, 0, 0], ["F", "3d", 0.5, 0, 0]], "relaxed_in": "r²SCAN", "starting_structure": "a measured one from the Crystallography Open Database"}, "values": {"electronic_permittivity": 2.01, "refractive_index": 1.42, "principal_refractive_indices": [1.419, 1.419, 1.419], "birefringence": 0.0, "reflectance_below_the_gap": 0.03, "electronic_polarisability_Å3_per_formula_unit": 3.95, "electronic_permittivity_tensor": [[2.01, 0, 0], [0, 2.01, 0], [0, 0, 2.01]], "born_charges_e": [{"site": "Sc", "mean": 3.81}, {"site": "F", "mean": -1.27, "tensor": [[-2.48, 0, 0], [0, -0.67, 0], [0, 0, -0.67]]}]}, "measured": ["The measured refractive index is 1.4, for light of 589 nm, by refractometry, on a single crystal (Karimov et al., Crystals, 2019).", "An index that is measured with visible or near-infrared light lies above its long-wavelength limit, and the more so the nearer the light is to the gap.", "Measured: refractive index 1.401 (at 589 nm, only one index listed).", "Measured: refractive index 1.401 (at 589 nm)."], "ground_state": {"method": "r²SCAN", "program": "dft", "energy_above_hull_meV_per_atom": 0, "magnetic_order": "none"}, "run_times": {"this_property": ["HSE06 single point (4 atoms, 54 k-points): 5 s on 16 vCPUs (AMD EPYC).", "HSE06 DFPT permittivity and Born charges with their ground state (4 atoms, 54 k-points): 6 s on 16 vCPUs (AMD EPYC).", "Together these used 2.9 vCPU-minutes."]}}